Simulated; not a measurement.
{"formula": "AgPH2Se4", "space_group": "P1", "property": "electric field gradients and quadrupole couplings", "method": {"name": "r²SCAN", "program": "dft", "known_error": "In our tests on 74 crystals, 83 quadrupole couplings of various elements lay typically 10% from the measured ones, and within 25% four times in five, though small ones can be far off."}, "notes": ["The gradients are for atoms at rest. Vzz is the tensor's principal value of largest size. A coupling is the size of eQVzz/h, for the isotope's tabulated quadrupole moment Q (Stone, IAEA, INDC(NDS)-0833, 2021). A site's number counts its element's sites in the structure's order.", "Our tests had no ²H.", "The remaining notes are on the crystal's structure and ground state.", "r²SCAN puts Cu's and Ag's filled d levels too high, so such a compound's gap is typically 0.6 to 1.1 eV too narrow, and can close."], "structure": {"cell": {"a": 5.949, "b": 6.19, "c": 6.582, "alpha": 116.36, "beta": 116.25, "gamma": 90.34}, "sites": [["Ag", "1a", 0, 0, 0], ["P", "1a", 0.7422, 0.2418, 0.505], ["H", "1a", 0.338, 0.0015, 0.5162], ["H", "1a", 0.6525, 0.53, 0.923], ["Se", "1a", 0.1018, 0.2132, 0.7742], ["Se", "1a", 0.4028, 0.899, 0.3025], ["Se", "1a", 0.6054, 0.5785, 0.7087], ["Se", "1a", 0.7462, 0.2946, 0.2055]], "relaxed_in": "r²SCAN", "starting_structure": "a calculated one from the Alexandria database"}, "values": {"sites": {"Ag": {"Vzz_1e21_V_per_m2": 2.93, "asymmetry": 0.54}, "P": {"Vzz_1e21_V_per_m2": -4.03, "asymmetry": 0.74}, "H1": {"Vzz_1e21_V_per_m2": 1.42, "asymmetry": 0.13, "Vzz_axis": "towards a neighbouring Se", "isotope": "2H", "quadrupole_coupling_size_MHz": 0.098, "highest_NQR_line_MHz": 0.077}, "H2": {"Vzz_1e21_V_per_m2": 1.6, "asymmetry": 0.14, "Vzz_axis": "towards a neighbouring Se", "isotope": "2H", "quadrupole_coupling_size_MHz": 0.11, "highest_NQR_line_MHz": 0.086}, "Se1": {"Vzz_1e21_V_per_m2": 48.9, "asymmetry": 0.26}, "Se2": {"Vzz_1e21_V_per_m2": -41.1, "asymmetry": 0.56}, "Se3": {"Vzz_1e21_V_per_m2": -45.4, "asymmetry": 0.51}, "Se4": {"Vzz_1e21_V_per_m2": 48.3, "asymmetry": 0.27}}}, "ground_state": {"method": "r²SCAN", "program": "dft", "energy_above_hull_meV_per_atom": 27, "magnetic_order": "none"}, "run_times": {"this_property": ["r²SCAN single point with electric field gradients (8 atoms, 240 k-points): 12 s on 16 vCPUs (Intel Xeon)."]}}